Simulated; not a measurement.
{"formula": "Al4CON2", "space_group": "I-42m", "property": "surface energy and band edges", "of": {"face": "(1 0 2)", "termination": "Al4CON2, with Al4CON2 at 1.57 Å beneath it as cut"}, "method": {"name": "r²SCAN on a slab, with HSE06 for the band edges that are marked so", "program": "dft", "known_error": "In our tests on ten faces, ionisation energies were on average 0.4 eV off in HSE06 and 0.8 in r²SCAN, and up to 1.1 and 1.7 too low (MgO), and seven faces' affinities 0.3 and 0.4 eV off on average, and up to 0.9 and 1.2; the surface energy is untested."}, "notes": ["The band edges are the crystal's own, and leave out the face's states in the gap.", "The cut breaks 7.3 Al–N (1.90 Å), 3.6 Al–C (1.90 Å) and 3.6 Al–O (1.96 Å) bonds per nm², for the two new faces together.", "The slab is bare and stoichiometric. A learned potential (PET-OMat) chose its cut and starting positions, from which r²SCAN relaxed it, with its middle held. A reconstruction may have been missed.", "The remaining notes are on the crystal's structure and ground state.", "The gap in r²SCAN is typically 20 to 30% too narrow, by our tests."], "values": {"surface_energy_J_per_m2": 2.35, "ionisation_energy_eV": 5.62, "electron_affinity_eV": 3.14, "ionisation_energy_hse06_eV": 6.05, "electron_affinity_hse06_eV": 3.04, "gap_at_face_eV": 1.28, "filled_surface_states_above_valence_top_eV": 1.19, "tensile_surface_stress_averaged_over_directions_N_per_m": -0.6, "outer_atoms_move_out_from_slab_middle_A": {"Al": {"least": -0.3, "greatest": -0.09}, "C": 0.16, "N": -0.03, "O": -0.16}}, "structure": {"cell": {"a": 4.391, "c": 8.96}, "sites": [["Al", "8i", 0.2441, 0.2441, 0.1277], ["C", "2a", 0, 0, 0], ["O", "2b", 0, 0, 0.5], ["N", "4d", 0, 0.5, 0.25]], "relaxed_in": "r²SCAN", "starting_structure": "a calculated one from the Alexandria database", "slab": {"atoms": 88, "thickness_A": 17.2, "surface_cell": {"a": 4.39, "b": 12.55, "gamma": 90.0}}}, "ground_state": {"method": "r²SCAN", "program": "dft", "energy_above_hull_meV_per_atom": 72, "magnetic_order": "none"}, "run_times": {"this_property": ["The learned potential PET-OMat, first guess at the structure, which DFT may not use (8 atoms): 9 s on 4 vCPUs (Intel Xeon).", "The learned potential PET-OMat, screening and relaxations of candidate slabs, 4 runs (at most 128 atoms): from 54 s (1 face) to 4.7 min (13 faces) on 16 vCPUs, summing to 7.9 min.", "r²SCAN single point, 16 runs: from 7 s (48 atoms, 16 k-points, cell with vacuum) to 1.8 min (80 atoms, 70 k-points, cell with vacuum) on 16 vCPUs, summing to 8.0 min.", "r²SCAN single point, 12 runs: from 5 s (8 atoms, 128 k-points) to 87 s (8 atoms, 2,210 k-points) on 4 vCPUs (AMD EPYC), summing to 5.0 min.", "r²SCAN relaxation in a fixed cell, 8 runs (cell with vacuum): from 10 s (32 atoms, 9 k-points, 5 steps) to 40 s (88 atoms, 8 k-points, 5 steps) on 16 vCPUs (AMD EPYC), summing to 2.6 min.", "r²SCAN single point with band energies, 4 runs (cell with vacuum): from 16 s (48 atoms, 16 k-points, bands at 24 k-points) to 51 s (88 atoms, 10 k-points, bands at 21 k-points) on 16 vCPUs (AMD EPYC), summing to 2.7 min.", "r²SCAN single point with band energies, 2 runs (8 atoms, bands at 1 k-point): 5 s (147 k-points) and 5 s (75 k-points) on 4 vCPUs (AMD EPYC).", "HSE06 single point with band energies (8 atoms, 147 k-points, bands at 3 k-points): 8 s on 16 vCPUs (AMD EPYC).", "HSE06 single point, 4 runs (cell with vacuum): from 18 s (32 atoms, 9 k-points) to 42 s (48 atoms, 6 k-points) on 16 vCPUs (AMD EPYC), summing to 2.2 min.", "Together these used 6.6 vCPU-hours.", "These runs were for 6 cuts of its faces together."]}}